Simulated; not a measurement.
{"formula": "LaCoAs2", "space_group": "P4/nmm", "property": "relaxed structure and formation energy", "method": {"name": "r²SCAN", "program": "dft", "known_error": "On magnetic metals in our tests, it missed measured formation enthalpies by 0.08 eV per atom and volumes by 2% on average. Its competing phases and elements may have used any of our builds. Put on one zero, their energies agreed within 0.13 meV per atom in nine of ten, but about one magnetic run in fifty ended in another state."}, "notes": ["A learned potential took the relaxation's first steps, and DFT finished it. No distortion of lower symmetry was looked for, except any that an order of spins or orbitals brings, so the crystal may be unstable against one.", "The hull is built from a list of measured and predicted phases of these elements, in the same method. Most of those were relaxed by a learned potential and then loosely by DFT, which in a few left the potential's cell as it was.", "In our tests the cohesive energies of 22 transition metals missed by 0.4 eV per atom on average, and a compound carries its elements' errors in proportion.", "The states at the Fermi level are averaged over about 0.1 eV.", "A label such as As1 counts that element's sites, in the structure's order.", "Our list of phases has no other structure of this formula, so none was compared.", "r²SCAN puts the magnetic metals Cr, Fe and Co too low in energy beside many of their compounds, so one that has been made can seem unstable, most of all where that element is among its competing phases. In our tests, the formation energies of CoSb, Co₂P, Zr₂Co, HfCo₂, FeGe, FeSi and Cr₃Si lay about 0.1 to 0.2 eV per atom above measured ones, but those of Pt's alloys with Cr or Fe (CrPt₃, FePt, FePt₃ and Fe₃Pt) lay about as far below.", "r²SCAN can give a metal moments that are too large, or that the real one lacks, and can choose the wrong order."], "caution": "Some of these results are doubtful; see the notes after them.", "values": {"formation_energy_eV_per_atom": -0.912, "energy_above_hull_meV_per_atom": 111, "cohesive_energy_eV_per_atom": 4.51, "band_gap_eV": 0.0, "states_at_fermi_level_per_eV_per_atom": 0.52, "unenhanced_sommerfeld_coefficient_mJ_per_K2_per_mol_of_atoms": 1.23, "density_g_per_cm3": 7.12, "volume_Å3_per_atom": 20.28, "magnetic_order": "antiferromagnetic", "kind_of_order_is_decided_in_this_method": true, "net_moment_μB_per_formula_unit": 0.0, "dimensions_of_bonding": 3, "is_polar": false, "nearest_neighbours_Å": {"Co–As": 2.36, "As–As": 2.81, "La–As": 3.15}, "neighbours": {"La": "8 As (4 at 3.15 and 4 at 3.16 Å), 4 Co at 3.34 Å and 4 La at 3.98 Å [1 more As at 3.95 Å]", "Co": "4 As at 2.36 Å, 4 Co at 2.81 Å and 4 La at 3.34 Å [CoAs₄ tetrahedron, angles 107 to 115°]", "As1": "4 As at 2.81 Å and 4 La at 3.16 Å", "As2": "4 Co at 2.36 Å and 4 La at 3.15 Å"}, "lowest_mixture_of_other_formulas": [{"formula": "LaAs", "space_group": "Fm-3m", "share_of_atoms": 0.5, "formation_energy_eV_per_atom": -1.838, "structure_is_from": "the Materials Project"}, {"formula": "CoAs2", "space_group": "P2_1/c", "share_of_atoms": 0.375, "formation_energy_eV_per_atom": -0.277, "structure_is_from": "the Materials Project"}, {"formula": "Co", "share_of_atoms": 0.125}], "energy_above_that_mixture_meV_per_atom": 111}, "structure": {"origin_choice": 2, "cell": {"a": 3.975, "c": 10.269}, "sites": [["La", "2c", 0.25, 0.25, 0.2613], ["Co", "2a", 0.75, 0.25, 0], ["As", "2b", 0.75, 0.25, 0.5], ["As", "2c", 0.25, 0.25, 0.8766]], "relaxed_in": "r²SCAN", "before_relaxation": {"source": "a calculated one from the Alexandria database", "space_group": "P4/nmm", "origin_choice": 2, "cell": {"a": 3.976, "c": 10.278}, "sites": [["La", "2c", 0.25, 0.25, 0.2613], ["Co", "2a", 0.75, 0.25, 0], ["As", "2b", 0.75, 0.25, 0.5], ["As", "2c", 0.25, 0.25, 0.8762]]}}, "notes_on_the_results": {"notes": ["Through its 8 As, La shares faces with 4 La, edges with 4 La and 4 Co, and corners with 4 La and 8 Co. Through its 4 As, Co shares edges with 4 La and 4 Co, and corners with 8 La and 4 Co (Co–As–Co 115°).", "The formation energy is relative to double hcp La, ferromagnetic fcc Co (lower in r²SCAN than its usual form) and black As (not its usual form).", "In its magnetic order, a distortion strains the crystal by up to 0.9%, which is averaged out in the structure that is given."]}, "run_times": {"relaxation_and_ground_state": ["The learned potential PET-OMat, first guess at the structure, which DFT may not use (8 atoms): 6 s on 4 vCPUs (AMD EPYC).", "r²SCAN single point, 9 runs (8 atoms): from 10 s (294 k-points, light settings) to 35 s (576 k-points, spin-polarised) on 4 vCPUs (AMD EPYC), summing to 3.1 min.", "r²SCAN single point, 13 runs (spin-polarised): from 9 s (16 atoms, 144 k-points, light settings) to 73 s (16 atoms, 288 k-points) on 16 vCPUs, summing to 5.3 min.", "r²SCAN relaxation, 7 runs (spin-polarised): from 21 s (8 atoms, 576 k-points, 5 steps) to 1.7 min (32 atoms, 144 k-points, 5 steps) on 16 vCPUs, summing to 5.7 min.", "r²SCAN single point with band energies (32 atoms, 144 k-points, bands at 89 k-points, spin-polarised): 2.7 min on 16 vCPUs (AMD EPYC).", "Together these used 3.9 vCPU-hours."]}}